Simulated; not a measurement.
{"formula": "RhPd2Bi4", "space_group": "C2/m", "property": "Bader charges", "method": {"name": "r²SCAN, with Bader's analysis of the density", "program": "our DFT code", "known_error": "In our tests on over 100 crystals, our DFT code's and VASP's mean charges of an element differed by 0.01 e in the median, and by about 0.3 e at most, in perchlorates, where our DFT code's match a calculation with all the electrons."}, "notes": ["Sites are numbered by element in the order of the structure's list, and are given only where an element's atoms differ by 0.05 e or more.", "A Bader charge is not an oxidation state: in a salt it's usually smaller, and in an alloy it also counts how the atoms share the space.", "Our own script averages the atoms' charges, and gives any maximum of the density on a bond between two like atoms of a non-metal or metalloid to those atoms.", "Electrons between the atoms, as in an electride, count as an atom's unless the density has a maximum there.", "The values leave out spin–orbit coupling."], "structure": {"cell": {"a": 13.301, "b": 4.155, "c": 7.041, "beta": 120.41}, "sites": [["Rh", "2a", 0, 0, 0], ["Pd", "4i", 0.2556, 0, 0.2726], ["Bi", "4i", 0.113, 0, 0.4559], ["Bi", "4i", 0.3748, 0, 0.0365]], "relaxed_in": "r²SCAN", "starting_structure": "a calculated one from the Alexandria database"}, "values": {"mean_charges_e": {"Rh": -0.51, "Pd": -0.48, "Bi": 0.37}, "charges_of_unlike_sites_e": {"Bi1": 0.33, "Bi2": 0.41}, "mean_basin_volumes_Å3": {"Rh": 19.2, "Pd": 20.5, "Bi": 26.9}}, "ground_state": {"method": "r²SCAN", "program": "our DFT code", "energy_above_hull_meV_per_atom": 35, "magnetic_order": "none"}, "run_times": {"this_property": ["Our DFT code, r²SCAN single point with Bader charges (7 atoms, 560 k-points): 11 s on 16 vCPUs (AMD EPYC)."]}}